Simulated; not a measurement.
{"material": "amorphous SiO₂/largely crystalline HfO₂ with an oxide layer of 75% Ho and 25% Gd", "family": "dipole layers between amorphous silica and largely crystalline hafnia", "design": {"dopant": "Ho", "codopant": "Gd", "share": 25}, "added_cations_1e14_per_cm2": {"Gd": 1.81, "Ho": 5.44}, "method": "Learned potentials made this structure. NEP89 quenched the two films, and PET-MAD relaxed them, and then, with every mass set to 25 u, melted the middle of the stack at 5000 K, held it at 3200 K for 4.5 ps, cooled it to 1400 K in 9 ps and then to 100 K, and relaxed it. r²SCAN in VASP at 420 eV (PAW, Γ point, dipole correction) then relaxed it for up to 12 steps, towards 0.12 eV/Å. Atoms tagged 0 stayed where the potentials put them, and those tagged 2 moved as one body. A threshold shift is the vacuum step of a blank, which is the same stack with a layer of HfO₂, less this stack's. The learned potential is poor for open 4f shells, so it melted Y in place of Gd, and only the DFT relaxation tells the two apart. There Gd is trivalent, with its 4f electrons held in the core, so their levels are left out of the gap. The learned potential is poor for open 4f shells, so it melted Y in place of Ho, and only the DFT relaxation tells the two apart. There Ho is trivalent, with its 4f electrons held in the core, so their levels are left out of the gap. Our DFT code has no PAW file of Eu, Gd or Yb with 4f in the core, so VASP calculated these cells. The undoped ones are our DFT code's.", "check_against_measurements": "This method missed its check: for six elements, differences between mean shifts were 0.32 V off, where 0.25 was allowed and predicting no change gives 0.44. That supports a large change's direction, and not its size. The other quantities are unchecked. Measured with Gd alone, in other stacks: about −0.35 V from a cap of unknown dose, though +0.11 V without the gate's silicon overlayer (Caraveo-Frescas et al., Applied Physics Letters, 2012). No measured shift was compared for Ho.", "limits": "There is no silicon channel, gate metal or fixed charge, and the layer was put at the interface by hand. The potentials have no explicit long-range electrostatics. PET-MAD's energies favour large dipoles more than r²SCAN's do, so it probably exaggerates differences between layers. The slab's free faces can set its gap. The melt's height is fixed by an assumed volume for each oxide, which the added thickness mostly repeats.", "note": "This is one small glass. Its step scatters from glass to glass by 0.6 to 1.2 V, depending on the layer, so only the mean of many is a prediction. A state's shares are of its weight inside VASP's PAW spheres, and another division would give other shares.", "caution": "Some of these results are doubtful; see the notes after them.", "zero_of_the_shifts": "The blank only adds HfO₂ to HfO₂, which should shift nothing, yet its vacuum step lies 0.26 ± 0.05 V from that of the stack with no layer, for an unknown cause. So the zero of these shifts is unsure by about that much, and those from the blank were mostly more negative than the measured ones. This layer's mean shift is negative from the blank and positive from the stack with no layer, so the calculation doesn't show which way it moves a threshold.", "threshold_shift_of_all_cells_V": {"mean": -0.245, "standard_error": 0.076, "cells": 127, "mean_from_the_stack_with_no_layer": 0.015}, "r2SCAN": {"vacuum_step_hafnia_less_silica_eV": -1.482, "slab_gap_eV": 3.864, "highest_filled_state_shares": {"O": 0.9, "Si": 0.0, "Hf": 0.06, "Ho": 0.04, "Gd": 0.0}, "lowest_empty_state_shares": {"O": 0.21, "Si": 0.0, "Hf": 0.51, "Ho": 0.19, "Gd": 0.08}, "threshold_shift_V": -0.372, "largest_force_left_eV_per_angstrom": 0.301, "dopants": {"Gd": {"effective_coordination_number": 5.33, "oxygen_bond_angstrom": 2.258, "share_of_its_oxygens_on_Si": 0.0, "share_of_its_oxygens_on_Hf": 1.0}, "Ho": {"effective_coordination_number": 5.38, "oxygen_bond_angstrom": 2.259, "share_of_its_oxygens_on_Si": 0.39, "share_of_its_oxygens_on_Hf": 0.7}}, "Si_O_Si_bridges": 43, "oxygens_on_one_Si": 11, "O_O_bonds": 0}, "structure_from_the_learned_potentials": {"cell_angstrom": [10.5, 10.5, 29.0], "elements": "O O O O O O O O O O Si O O Si O Si O Si Si Si O O Si O Si Si O O O O O O O O O Si Si Si Si O O O O Si Si Si Si O O O O O O Si O Si Si Si O Si Si O O O Si O O O O O O O Hf O O Hf O O O Hf Hf O Hf O Hf Hf Hf Hf O Hf O O Hf O O O Hf Hf Hf O O O O O O O O O O O O Hf Hf O Hf Hf O O O Hf O O Hf O O O O O Hf O O O O O O Hf O O Hf O O O O Hf O O O O Ho O Ho O O O O Ho Gd Ho O O O Gd Ho Ho", "tags": "00000010100110011001011100111000000101111111001101010010101110101011111111121122221111221121212211222221111222121122121111112121212212212211222211111111111111111111", "positions_angstrom": [[5.554, 1.892, 6.034], [6.562, 4.452, 5.525], [10.26, 9.547, 7.471], [0.335, 1.472, 8.59], [4.855, 10.169, 7.398], [3.696, 0.195, 5.057], [10.049, 6.621, 12.679], [0.95, 10.071, 5.144], [0.81, 9.283, 13.142], [6.982, 8.707, 7.499], [5.445, 3.518, 6.328], [1.098, 2.811, 13.379], [4.735, 0.783, 11.173], [2.313, 3.588, 5.961], [0.058, 5.784, 7.736], [3.343, 7.11, 9.129], [3.572, 3.13, 14.557], [0.138, 5.9, 6.122], [1.889, 1.726, 8.193], [4.398, 7.436, 12.13], [4.656, 7.613, 8.303], [1.936, 7.793, 8.56], [6.619, 3.257, 15.885], [8.079, 3.865, 9.406], [2.177, 0.62, 5.517], [10.296, 10.442, 8.799], [7.367, 4.482, 11.869], [2.193, 0.207, 11.817], [8.058, 6.854, 10.952], [8.821, 9.131, 5.44], [3.919, 3.954, 5.87], [5.776, 3.847, 7.918], [0.394, 7.495, 5.772], [2.238, 0.575, 7.126], [6.264, 9.827, 5.258], [5.707, 10.008, 11.252], [7.304, 8.705, 5.885], [3.186, 1.293, 11.059], [1.084, 6.386, 8.852], [9.958, 1.514, 18.173], [8.823, 0.126, 9.506], [6.115, 5.579, 9.839], [3.667, 7.377, 10.695], [2.657, 3.306, 13.261], [7.601, 5.665, 5.968], [6.919, 4.729, 8.722], [8.504, 0.544, 11.049], [4.931, 9.007, 12.304], [7.612, 5.646, 7.59], [2.568, 5.623, 9.066], [9.173, 5.46, 5.521], [9.894, 3.955, 11.345], [2.057, 3.175, 7.509], [10.387, 9.056, 5.928], [0.838, 9.869, 9.917], [5.102, 0.3, 5.914], [6.815, 5.871, 11.28], [5.566, 8.991, 8.264], [2.289, 4.904, 13.132], [0.565, 9.834, 11.557], [8.393, 3.572, 10.976], [7.103, 7.134, 5.431], [5.698, 6.492, 12.249], [1.957, 2.213, 5.095], [9.616, 7.182, 11.223], [1.336, 4.87, 5.611], [5.804, 9.354, 9.791], [9.749, 8.756, 11.312], [3.228, 2.679, 11.886], [0.149, 6.534, 10.154], [2.818, 1.587, 9.514], [7.246, 10.228, 11.702], [0.134, 4.686, 13.035], [3.256, 2.02, 18.188], [4.871, 7.091, 20.333], [1.378, 7.17, 22.41], [3.395, 7.289, 13.36], [8.758, 9.504, 19.658], [8.378, 5.805, 23.886], [10.128, 4.506, 23.515], [4.881, 1.921, 22.413], [4.881, 5.802, 23.882], [8.301, 3.059, 18.737], [8.472, 1.774, 20.335], [6.639, 6.204, 15.962], [1.543, 8.59, 17.436], [6.626, 9.754, 23.512], [6.631, 4.509, 23.513], [9.477, 10.01, 15.446], [9.996, 7.769, 19.597], [6.627, 8.282, 22.12], [9.86, 4.227, 18.306], [1.378, 1.92, 22.414], [8.303, 6.882, 20.227], [1.377, 8.61, 23.935], [8.376, 0.552, 23.89], [6.49, 6.137, 19.581], [8.656, 0.997, 16.415], [10.126, 9.756, 23.513], [3.129, 3.031, 22.129], [10.129, 3.032, 22.127], [8.375, 8.611, 23.932], [4.882, 3.362, 23.94], [10.29, 7.584, 17.69], [1.532, 4.034, 16.578], [4.922, 9.789, 19.208], [4.786, 5.372, 18.549], [4.875, 0.552, 23.885], [10.128, 8.281, 22.123], [3.128, 8.283, 22.123], [2.093, 0.604, 14.949], [8.378, 7.17, 22.408], [3.142, 6.166, 19.715], [4.558, 9.99, 15.579], [4.877, 7.17, 22.408], [3.13, 4.506, 23.515], [1.443, 1.535, 20.205], [1.379, 5.801, 23.884], [6.662, 7.133, 17.842], [4.707, 3.398, 18.804], [1.301, 6.941, 20.243], [6.175, 4.502, 14.991], [10.089, 4.312, 16.08], [2.852, 4.22, 19.529], [8.379, 3.363, 23.94], [7.364, 1.341, 18.012], [10.126, 5.753, 21.928], [4.868, 1.818, 20.196], [8.378, 1.919, 22.415], [0.526, 5.85, 15.037], [1.378, 3.359, 23.943], [3.121, 0.504, 21.929], [6.734, 4.072, 19.445], [3.128, 5.755, 21.929], [10.124, 0.503, 21.93], [3.308, 0.489, 19.569], [4.878, 8.61, 23.936], [6.626, 0.504, 21.929], [10.172, 0.458, 19.847], [2.911, 7.306, 17.995], [1.375, 0.551, 23.887], [6.63, 5.754, 21.925], [6.631, 3.032, 22.126], [3.127, 9.757, 23.513], [4.826, 6.932, 15.755], [0.862, 9.419, 19.355], [9.984, 2.252, 15.753], [9.272, 4.167, 14.269], [0.247, 0.955, 14.063], [7.179, 1.853, 15.323], [3.021, 9.418, 13.977], [1.832, 8.16, 15.522], [5.359, 2.945, 16.934], [9.942, 0.588, 11.889], [8.084, 7.098, 15.121], [10.057, 7.844, 14.616], [1.278, 3.142, 18.503], [3.7, 1.458, 16.028], [2.832, 10.09, 17.754], [7.982, 2.049, 11.216], [7.841, 3.973, 16.806], [6.814, 0.114, 19.78], [4.723, 8.605, 17.222], [2.809, 5.874, 15.079]]}, "structure_after_r2SCAN": {"cell_angstrom": [10.5, 10.5, 29.0], "elements": "O O O O O O O O O O Si O O Si O Si O Si Si Si O O Si O Si Si O O O O O O O O O Si Si Si Si O O O O Si Si Si Si O O O O O O Si O Si Si Si O Si Si O O O Si O O O O O O O Hf O O Hf O O O Hf Hf O Hf O Hf Hf Hf Hf O Hf O O Hf O O O Hf Hf Hf O O O O O O O O O O O O Hf Hf O Hf Hf O O O Hf O O Hf O O O O O Hf O O O O O O Hf O O Hf O O O O Hf O O O O Ho O Ho O O O O Ho Gd Ho O O O Gd Ho Ho", "tags": "00000010100110011001011100111000000101111111001101010010101110101011111111121122221111221121212211222221111222121122121111112121212212212211222211111111111111111111", "positions_angstrom": [[5.554, 1.892, 6.034], [6.562, 4.452, 5.525], [10.26, 9.547, 7.471], [0.335, 1.472, 8.59], [4.855, 10.169, 7.398], [3.696, 0.195, 5.057], [10.11, 6.58, 12.702], [0.95, 10.071, 5.144], [0.888, 9.312, 13.172], [6.982, 8.707, 7.499], [5.445, 3.518, 6.328], [1.214, 2.803, 13.402], [4.738, 0.799, 11.179], [2.313, 3.588, 5.961], [0.058, 5.784, 7.736], [3.34, 7.117, 9.132], [3.793, 2.895, 14.455], [0.138, 5.9, 6.122], [1.889, 1.726, 8.193], [4.386, 7.454, 12.131], [4.656, 7.613, 8.303], [1.924, 7.786, 8.563], [6.83, 3.227, 15.916], [8.096, 3.9, 9.436], [2.177, 0.62, 5.517], [10.296, 10.442, 8.799], [7.356, 4.487, 11.888], [2.182, 0.288, 11.835], [8.077, 6.862, 11.021], [8.821, 9.131, 5.44], [3.919, 3.954, 5.87], [5.776, 3.847, 7.918], [0.394, 7.495, 5.772], [2.238, 0.575, 7.126], [6.264, 9.827, 5.258], [5.71, 10.023, 11.255], [7.304, 8.705, 5.885], [3.199, 1.34, 11.051], [1.084, 6.369, 8.861], [10.112, 1.437, 18.208], [8.834, 0.108, 9.537], [6.136, 5.606, 9.836], [3.649, 7.415, 10.699], [2.788, 3.28, 13.284], [7.601, 5.665, 5.968], [6.919, 4.729, 8.722], [8.516, 0.55, 11.077], [4.935, 9.021, 12.311], [7.612, 5.646, 7.59], [2.575, 5.623, 9.093], [9.173, 5.46, 5.521], [9.899, 3.959, 11.433], [2.057, 3.175, 7.509], [10.387, 9.056, 5.928], [0.841, 9.881, 9.932], [5.102, 0.3, 5.914], [6.817, 5.88, 11.289], [5.566, 8.991, 8.264], [2.408, 4.881, 13.296], [0.593, 9.856, 11.58], [8.403, 3.586, 11.008], [7.103, 7.134, 5.431], [5.679, 6.499, 12.241], [1.957, 2.213, 5.095], [9.65, 7.156, 11.256], [1.336, 4.87, 5.611], [5.799, 9.369, 9.792], [9.817, 8.727, 11.377], [3.253, 2.755, 11.826], [0.148, 6.502, 10.162], [2.823, 1.587, 9.505], [7.248, 10.234, 11.718], [0.228, 4.666, 13.088], [3.482, 1.935, 18.168], [5.057, 7.003, 20.349], [1.569, 7.072, 22.42], [3.386, 7.312, 13.364], [8.964, 9.411, 19.729], [8.568, 5.706, 23.896], [10.319, 4.407, 23.524], [5.071, 1.823, 22.423], [5.071, 5.703, 23.892], [8.504, 2.989, 18.794], [8.668, 1.687, 20.364], [6.686, 6.328, 15.899], [1.646, 8.539, 17.482], [6.817, 9.655, 23.522], [6.822, 4.41, 23.523], [9.635, 10.016, 15.496], [10.178, 7.682, 19.672], [6.817, 8.183, 22.13], [10.052, 4.168, 18.368], [1.568, 1.821, 22.424], [8.462, 6.804, 20.239], [1.568, 8.512, 23.945], [8.567, 0.454, 23.899], [6.66, 6.063, 19.576], [8.839, 1.018, 16.434], [10.317, 9.657, 23.523], [3.32, 2.932, 22.138], [10.319, 2.933, 22.136], [8.566, 8.512, 23.942], [5.072, 3.263, 23.949], [10.454, 7.471, 17.776], [1.695, 4.135, 16.529], [5.06, 9.721, 19.23], [4.96, 5.307, 18.571], [5.065, 0.454, 23.894], [10.319, 8.182, 22.133], [3.319, 8.184, 22.132], [2.202, 0.584, 15.03], [8.568, 7.071, 22.417], [3.326, 6.091, 19.721], [4.647, 9.93, 15.589], [5.068, 7.071, 22.418], [3.32, 4.407, 23.525], [1.635, 1.445, 20.212], [1.57, 5.702, 23.893], [6.789, 7.072, 17.824], [4.895, 3.332, 18.805], [1.504, 6.865, 20.287], [6.448, 4.54, 15.089], [10.222, 4.313, 16.122], [3.025, 4.15, 19.5], [8.57, 3.264, 23.949], [7.538, 1.281, 18.039], [10.316, 5.654, 21.937], [5.038, 1.76, 20.209], [8.569, 1.82, 22.424], [0.522, 5.906, 15.063], [1.568, 3.261, 23.952], [3.311, 0.405, 21.938], [6.911, 4.009, 19.435], [3.319, 5.656, 21.938], [10.314, 0.405, 21.939], [3.499, 0.434, 19.582], [5.068, 8.511, 23.946], [6.816, 0.405, 21.938], [10.358, 0.38, 19.87], [3.031, 7.252, 18.015], [1.566, 0.452, 23.897], [6.82, 5.655, 21.935], [6.822, 2.934, 22.135], [3.317, 9.658, 23.523], [4.851, 6.967, 15.759], [1.02, 9.327, 19.39], [10.222, 2.244, 15.816], [9.395, 4.11, 14.325], [0.4, 0.955, 14.091], [7.346, 1.82, 15.309], [3.093, 9.414, 14.023], [1.923, 8.158, 15.556], [5.55, 2.921, 16.936], [9.943, 0.578, 11.936], [8.113, 7.261, 15.066], [10.109, 7.882, 14.57], [1.475, 3.036, 18.412], [3.894, 1.4, 16.007], [2.965, 10.009, 17.805], [7.996, 2.056, 11.212], [8.117, 3.759, 16.858], [7.005, -0.005, 19.779], [4.778, 8.599, 17.267], [2.774, 6.01, 15.158]]}, "notes_on_the_results": {"known_limit": "Where our DFT code holds a lanthanide's 4f shell in the core, it uses pslibrary's PAW files with an added f projector. That projector was set by agreement with VASP, so a repeat in VASP isn't wholly independent. "}, "run_times": ["melt and quench of 2 cells with the learned potential PET-MAD, 64 runs (164 atoms): 2,476 to 5,236 s each on 4 vCPUs (AMD EPYC, Intel Xeon).", "r²SCAN relaxation in VASP, 128 runs (164 atoms): 1,748 to 6,874 s each on 16 vCPUs (AMD EPYC, Intel Xeon).", "HSE06 single point in VASP, 4 runs (164 atoms): 1,313 to 2,103 s each on 16 vCPUs (AMD EPYC, Intel Xeon)."]}